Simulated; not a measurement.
{"formula": "Ni3Al", "space_group": "Pm-3m", "property": "the elastic constants, and the bulk, shear and Young's moduli, in a hybrid", "method": {"name": "small strains in a hybrid, starting from the crystal as relaxed in r²SCANh", "program": "dft", "run_in": "r²SCANh", "in_general": "The crystal is strained slightly along each independent direction, in the hybrid that relaxed it and its own magnetic order. Each cell's atoms are relaxed on a coarse k-mesh, and r²SCAN's change of stress on a fine one corrects for that, except in a magnetic or correlated insulator, or where a strain nearly closes r²SCAN's gap. The moduli are Hill's means at 0 K. The DFT code relaxes the crystal and each strained cell's atoms, and gives the stresses. Our own scripts combine them and fit the constants."}, "caution": "Some of these results are doubtful; see the notes after them.", "values": {"bulk_modulus_in_GPa": 200, "shear_modulus_in_GPa": 103, "Young's_modulus_in_GPa": 263}, "structure": {"cell": {"a": 3.52}, "sites": [["Ni", "3c", 0, 0.5, 0.5], ["Al", "1a", 0, 0, 0]], "relaxed_in": "r²SCANh", "starting_structure": "a calculated one from the Materials Project"}, "notes_on_the_results": {"notes": ["The DFT code strained the relaxed crystal in r²SCANh. Its largest moment is 0.46 μB. Its stresses are corrected for a coarse k-mesh by runs of r²SCAN. r²SCAN has next to no gap there, so a second coarse mesh checks that correction. With unscreened exchange a metal's shear constants may be further off. HSE06 is poor for d metals. In a magnetic alloy or element, r²SCANh has several states of the d orbitals, and one of lower symmetry may lie below this one. In our tests in HSE06 one did in four of eight such metals, by 0.04 to 0.21 eV per atom.", "Elastic constants in GPa (atoms relaxed under strains of about 2%): C₁₁ = 272, C₁₂ = 163, C₄₄ = 157.", "A polycrystal, by Hill's mean: bulk modulus 200 GPa, shear modulus 103 GPa, Young's modulus 263 GPa, Poisson's ratio 0.28.", "With 686 k-points on the coarse mesh in place of 500, the bulk and shear moduli are 200 and 105 GPa, and single strains' stiffnesses move by up to 6%.", "Held at r²SCANh's lattice and not its own, and with its atoms relaxed, r²SCAN gives a bulk modulus of 208 GPa and a shear modulus of 103 GPa."], "on_the_method": {"caveats": ["The DFT code strained the relaxed crystal in r²SCANh. Its largest moment is 0.46 μB. Its stresses are corrected for a coarse k-mesh by runs of r²SCAN.", "With 686 k-points on the coarse mesh in place of 500, the bulk and shear moduli are 200 and 105 GPa, and single strains' stiffnesses move by up to 6%.", "r²SCAN has next to no gap there, so a second coarse mesh checks that correction. With unscreened exchange a metal's shear constants may be further off. HSE06 is poor for d metals. In a magnetic alloy or element, r²SCANh has several states of the d orbitals, and one of lower symmetry may lie below this one. In our tests in HSE06 one did in four of eight such metals, by 0.04 to 0.21 eV per atom."]}}, "run_times": {"this_calculation": ["r²SCAN relaxation in a fixed cell for the elastic constants, 4 runs (4 atoms, 21×21×21 k-mesh, spin-polarised, 1 step): 19 s to 1.7 min each on 16 vCPUs, summing to 3.2 min.", "r²SCANh relaxation in a fixed cell for the elastic constants, 3 runs (4 atoms, 500 k-points, spin-polarised, 1 step): 38 s to 2.8 min each on 16 vCPUs, summing to 5.5 min.", "r²SCAN single point for the elastic constants, 12 runs (4 atoms, spin-polarised): from 13 s (500 k-points) to 1.8 min (21×21×21 k-mesh) on 4 vCPUs (Intel Xeon), summing to 10 min.", "r²SCAN single point for the elastic constants, 4 runs (4 atoms, 21×21×21 k-mesh, spin-polarised): 34 to 55 s each on 16 vCPUs, summing to 2.8 min.", "r²SCANh single point for the elastic constants, 2 runs (4 atoms, 686 k-points, spin-polarised): 85 s to 1.9 min each on 16 vCPUs.", "Together these used 4.7 vCPU-hours."]}}